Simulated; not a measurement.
{"property": "binding energies and charge levels of a defect pair", "host": "α-Al₂O₃", "formula": "Al2O3", "space_group": "R-3c", "defect": "C on a site of Al next to Ge on a site of Al", "symbol": "C_Al–Ge_Al", "method": "The defects' values and the gaps are calculated by DFT, and not measured. The main ones are the hybrid HSE06's, with PBE0's and r²SCAN's beside them where those were obtained. The program is the DFT code, a plane-wave PAW code, at 420 eV, with one mean-value k-point in each supercell. In every functional the cell is held at r²SCAN's lattice, and the host's sites and the distances between them are r²SCAN's. At each charge r²SCAN relaxed many starts in the small cell (sites, bonds made or broken, spins and random moves), and the best of those in the main cell. HSE06 then relaxed the best few at the charges that might be stable, with further starts where a carrier might settle on one atom. PBE0, whose gap is wider, relaxed HSE06's lowest states again. Charged cells have Kumagai and Oba's correction (Phys. Rev. B 89, 195205), by our own code, with the static permittivity. Band edges are the perfect crystal's in the same functional, a hybrid's from a coarse mesh plus r²SCAN's change to a fine one, and they aren't shifted to the measured gap. As a check of the size, r²SCAN's lowest structures were relaxed again in the large cell. There is no spin–orbit coupling, dispersion term or vibrational energy. Each run's spin is collinear and fixed. Open shells with no net spin were tried only on dangling bonds in a covalent crystal, or where some moments had turned over by themselves. Holes on separate anions were mostly tried only with parallel spins, so their net spin is undecided.", "known_error": "Against 60 measured levels of pairs, most of them in Si and none a deep one in an oxide, this method's HSE06 missed by 0.09 eV on average and by at most 0.42, so close levels or spins may be in the wrong order, and 14 of the 60 came out metastable or at or beyond a band's edge. Against 18 measured binding energies HSE06 missed by 0.21 eV on average and by at most 0.74, nearly always binding too strongly. Other functionals' values weren't checked against measurements. Levels in wide-gap oxides and nitrides are probably less sure, since they move with the share of exact exchange. The large cell moved about 95% of r²SCAN's levels and bindings by 0.09 eV or less, though it tends to move a layered host's further. Searching 61 defects again, with three times the random moves, found a lower state in HSE06 for 5 of them, by 0.2 to 0.5 eV, and at 7 of 183 stable charges.", "definitions": "The two parts are nearest neighbours of their kinds of site, except where an atom has left its site and joins them, and an interstitial lies beside its partner or on an atom beside it. A binding energy is the separate parts' energy less the pair's, so it's positive where they attract. At a fixed charge the parts share it in the cheapest way that their counted states allow, which may leave a hole (h⁺) or an electron (e⁻) to the crystal. At a given Fermi level each has its own stable charge, and electrons come and go at that level. A neutral defect is the lowest of its neutral state and its charged ones with their carriers given to the crystal, at the band's edge or self-trapped. Each charge has the lowest sites, shape and spin that were found for it, so a level may join states on unlike sites. Levels are thermodynamic. Stable charges, structures and unlabelled values are HSE06's. A level at or just beyond an edge is of a localised state, and may lie inside the real gap, above all where HSE06's is too narrow. Another functional's values are for the same charges, from its own valence band, and may lie outside its own gap. They're left out where no such state was obtained in it, or its lowest isn't counted. A state isn't counted if a carrier has over 30% of its weight spread on the far half of the atoms, so shallow, hydrogen-like levels are missing, and such a donor or acceptor shows as charged across the gap. Nor is one in which the host breaks down at an extreme charge, by joining its anions with more holes than the parts bring or by further atoms leaving their sites, though most that have a milder charge's shape do count, as do most pairs with v_O at +2. Such states weren't searched in full. A state's energy is its cell's less the perfect cell's, with its electrons exchanged at the valence band's top and no reservoir for its atoms. Its nearest atoms are in Å from its middle. An atom's moment is the spin in its share of the cell, which can be a neighbour's dangling bond's. A small v is a vacancy.", "notes_with_values_in_HSE06_unless_they_name_another_method": ["Some of these results are doubtful; see the notes after them."], "band_gap_eV": {"HSE06": 8.11, "PBE0": 8.86, "r2SCAN": 7.14}, "binding_energies": {"at_fixed_charge": [{"reaction": "C_Al(+1) + Ge_Al(+1) → C_Al–Ge_Al(+2)", "binding_eV": {"HSE06": 0.47, "PBE0": 0.47, "r2SCAN": 0.48, "r2SCAN_in_the_large_cell": 0.48}}, {"reaction": "C_Al(0) + Ge_Al(+1) → C_Al–Ge_Al(+1)", "binding_eV": {"HSE06": 0.81, "PBE0": 0.8, "r2SCAN": 0.8, "r2SCAN_in_the_large_cell": 0.8}}, {"reaction": "C_Al(-1) + Ge_Al(+1) → C_Al–Ge_Al(0)", "binding_eV": {"HSE06": 1.09, "PBE0": 1.09, "r2SCAN": 1.1, "r2SCAN_in_the_large_cell": 1.09}}, {"reaction": "C_Al(-1) + Ge_Al(-1) → C_Al–Ge_Al(-2)", "binding_eV": {"HSE06": 1.72, "PBE0": 1.71, "r2SCAN": 1.95, "r2SCAN_in_the_large_cell": 1.97}}, {"reaction": "C_Al(-2) + Ge_Al(-1) → C_Al–Ge_Al(-3)", "doubt": "Undecided, since in HSE06 it would move by +0.5 eV with the rearranged states that aren't counted.", "binding_eV": {"HSE06": 1.86, "PBE0": 1.86, "r2SCAN": 1.92, "r2SCAN_in_the_large_cell": 1.94}}, {"reaction": "C_Al(-3) + Ge_Al(-1) → C_Al–Ge_Al(-4)", "doubt": "Undecided, since in HSE06 it would move by +1.0 eV with the rearranged states that aren't counted.", "binding_eV": {"HSE06": 1.23, "PBE0": 1.22, "r2SCAN": 1.12, "r2SCAN_in_the_large_cell": 1.12}}, {"reaction": "C_Al(-3) + Ge_Al(-3) → C_Al–Ge_Al(-6)", "binding_eV": {"HSE06": 1.72, "PBE0": 1.72, "r2SCAN": 1.67, "r2SCAN_in_the_large_cell": 1.51}}], "by_fermi_level_in_HSE06": [{"fermi_level": "the valence band's top", "reaction": "C_Al(+3) + Ge_Al(+1) + 2 e⁻ → C_Al–Ge_Al(+2)", "binding_eV": {"HSE06": -0.39}}, {"fermi_level": "mid-gap", "reaction": "C_Al(+1) + Ge_Al(+1) → C_Al–Ge_Al(+2)", "binding_eV": {"HSE06": 0.47}}, {"fermi_level": "the conduction band's bottom", "reaction": "C_Al(-3) + Ge_Al(-3) → C_Al–Ge_Al(-6)", "binding_eV": {"HSE06": 1.72}}], "between_neutral_defects_in_HSE06": {"binding_eV": {"HSE06": 2.0}, "with_their_carriers_in_the_crystal": []}}, "stable_charges_in_HSE06": [2, 1, 0, -2, -3, -4, -6], "charge_transition_levels": [{"transition": "(+2/+1)", "above_valence_band_eV": {"HSE06": 4.41, "PBE0": 4.8, "r2SCAN": 3.47, "r2SCAN_in_the_large_cell": 3.44}, "below_conduction_band_in_HSE06_eV": 3.7}, {"transition": "(+1/0)", "above_valence_band_eV": {"HSE06": 4.74, "PBE0": 5.14, "r2SCAN": 3.99, "r2SCAN_in_the_large_cell": 4.01}, "below_conduction_band_in_HSE06_eV": 3.36}, {"transition": "(0/-2)", "above_valence_band_eV": {"HSE06": 5.29, "PBE0": 5.67, "r2SCAN": 4.39, "r2SCAN_in_the_large_cell": 4.37}, "below_conduction_band_in_HSE06_eV": 2.82}, {"transition": "(-2/-3)", "above_valence_band_eV": {"HSE06": 6.07, "PBE0": 6.45, "r2SCAN": 5.28, "r2SCAN_in_the_large_cell": 5.28}, "below_conduction_band_in_HSE06_eV": 2.04}, {"transition": "(-3/-4)", "above_valence_band_eV": {"HSE06": 6.59, "PBE0": 6.98, "r2SCAN": 5.96, "r2SCAN_in_the_large_cell": 5.98}, "below_conduction_band_in_HSE06_eV": 1.51}, {"transition": "(-4/-6)", "above_valence_band_eV": {"HSE06": 7.54, "PBE0": 7.93, "r2SCAN": 6.76, "r2SCAN_in_the_large_cell": 6.83}, "below_conduction_band_in_HSE06_eV": 0.56}], "levels_of_metastable_charges_between": [{"transition": "(0/-1)", "above_valence_band_eV": {"HSE06": 5.38, "r2SCAN": 4.65}, "below_conduction_band_in_HSE06_eV": 2.72}, {"transition": "(-1/-2)", "above_valence_band_eV": {"HSE06": 5.19, "r2SCAN": 4.12}, "below_conduction_band_in_HSE06_eV": 2.91}, {"transition": "(-4/-5)", "above_valence_band_eV": {"HSE06": 7.85, "r2SCAN": 7.01}, "below_conduction_band_in_HSE06_eV": 0.25}, {"transition": "(-5/-6)", "above_valence_band_eV": {"HSE06": 7.24, "r2SCAN": 6.52}, "below_conduction_band_in_HSE06_eV": 0.87}], "parts_alone": {"C_Al": {"stable_charges_in_HSE06": [3, 2, 1, 0, -1, -3], "charge_transition_levels": [{"transition": "(+3/+2)", "above_valence_band_eV": {"HSE06": 0.26, "PBE0": 0.63, "r2SCAN": -0.33, "r2SCAN_in_the_large_cell": -0.34}, "below_conduction_band_in_HSE06_eV": 7.85}, {"transition": "(+2/+1)", "above_valence_band_eV": {"HSE06": 0.6, "PBE0": 0.98, "r2SCAN": 0.0, "r2SCAN_in_the_large_cell": 0.03}, "below_conduction_band_in_HSE06_eV": 7.51}, {"transition": "(+1/0)", "above_valence_band_eV": {"HSE06": 4.75, "PBE0": 5.13, "r2SCAN": 3.79, "r2SCAN_in_the_large_cell": 3.77}, "below_conduction_band_in_HSE06_eV": 3.36}, {"transition": "(0/-1)", "above_valence_band_eV": {"HSE06": 5.03, "PBE0": 5.42, "r2SCAN": 4.3, "r2SCAN_in_the_large_cell": 4.29}, "below_conduction_band_in_HSE06_eV": 3.08}, {"transition": "(-1/-3)", "above_valence_band_eV": {"HSE06": 6.09, "PBE0": 6.47, "r2SCAN": 5.21, "r2SCAN_in_the_large_cell": 5.21}, "below_conduction_band_in_HSE06_eV": 2.02}], "levels_of_metastable_charges_between": [{"transition": "(-1/-2)", "above_valence_band_eV": {"HSE06": 6.22, "PBE0": 6.6, "r2SCAN": 5.25, "r2SCAN_in_the_large_cell": 5.25}, "below_conduction_band_in_HSE06_eV": 1.89}, {"transition": "(-2/-3)", "above_valence_band_eV": {"HSE06": 5.96, "PBE0": 6.34, "r2SCAN": 5.16, "r2SCAN_in_the_large_cell": 5.16}, "below_conduction_band_in_HSE06_eV": 2.15}]}, "Ge_Al": {"stable_charges_in_HSE06": [1, -1, -3], "charge_transition_levels": [{"transition": "(+1/-1)", "above_valence_band_eV": {"HSE06": 5.6, "PBE0": 5.98, "r2SCAN": 4.81, "r2SCAN_in_the_large_cell": 4.81}, "below_conduction_band_in_HSE06_eV": 2.51}, {"transition": "(-1/-3)", "above_valence_band_eV": {"HSE06": 7.79, "PBE0": 8.18, "r2SCAN": 7.04, "r2SCAN_in_the_large_cell": 7.02}, "below_conduction_band_in_HSE06_eV": 0.31}], "levels_of_metastable_charges_between": [{"transition": "(+1/0)", "above_valence_band_eV": {"HSE06": 5.94, "PBE0": 6.32, "r2SCAN": 5.1, "r2SCAN_in_the_large_cell": 5.09}, "below_conduction_band_in_HSE06_eV": 2.17}, {"transition": "(0/-1)", "above_valence_band_eV": {"HSE06": 5.26, "PBE0": 5.64, "r2SCAN": 4.53, "r2SCAN_in_the_large_cell": 4.52}, "below_conduction_band_in_HSE06_eV": 2.84}, {"transition": "(-1/-2)", "above_valence_band_eV": {"HSE06": 7.81, "PBE0": 8.19, "r2SCAN": 6.99, "r2SCAN_in_the_large_cell": 6.98}, "below_conduction_band_in_HSE06_eV": 0.3}, {"transition": "(-2/-3)", "above_valence_band_eV": {"HSE06": 7.78, "PBE0": 8.16, "r2SCAN": 7.09, "r2SCAN_in_the_large_cell": 7.06}, "below_conduction_band_in_HSE06_eV": 0.33}]}}, "states": [{"method": "HSE06", "charge": 5, "stable_for_fermi_levels_eV": null, "net_spin_μB": 3, "structure": "One C lies 0.74 Å from a 6-fold site of Al, with 3 O at 1.29 Å. One Ge lies on a 6-fold site of Al, with 6 O at 1.84 to 1.98 Å. Those two atoms are 3.51 Å apart. Its largest moments, in μB, are 0.51 on O, 0.50 on O, 0.50 on O, 0.45 on O, 0.45 on O and 0.45 on O.", "energy_eV": {"HSE06": -3464.22}, "of_which_Kumagai_Oba_correction_eV": 4.043}, {"method": "HSE06", "charge": 4, "stable_for_fermi_levels_eV": null, "net_spin_μB": 2, "structure": "One C lies 0.81 Å from a 6-fold site of Al, with 3 O at 1.29 Å. One Ge lies on a 6-fold site of Al, with 6 O at 1.78 to 2.29 Å. Those two atoms are 3.08 Å apart. Its largest moments, in μB, are 0.76 on O, 0.73 on O and 0.21 on O.", "energy_eV": {"HSE06": -3465.156}, "of_which_Kumagai_Oba_correction_eV": 2.564}, {"method": "HSE06", "charge": 3, "stable_for_fermi_levels_eV": null, "net_spin_μB": 1, "structure": "One C lies 0.83 Å from a 6-fold site of Al, with 3 O at 1.29 Å. One Ge lies on a 6-fold site of Al, with 6 O at 1.85 to 2.02 Å. Those two atoms are 3.43 Å apart. Its largest moments, in μB, are 0.63 on O and 0.31 on O.", "energy_eV": {"HSE06": -3465.569}, "of_which_Kumagai_Oba_correction_eV": 1.454}, {"method": "HSE06", "charge": 2, "stable_for_fermi_levels_eV": [0.0, 4.41], "net_spin_μB": 0, "structure": "One Ge lies on a 6-fold site of Al, with 6 O at 1.87 to 1.92 Å. One C lies 0.87 Å from a 6-fold site of Al, with 3 O at 1.29 Å. Those two atoms are 3.36 Å apart.", "energy_eV": {"HSE06": -3465.641}, "of_which_Kumagai_Oba_correction_eV": 0.655, "nearest_atoms": ["Ge 0.00 0.00 -1.68", "C 0.00 0.00 1.68", "O 0.64 1.12 1.70", "O -1.29 -0.01 1.70", "O 0.65 -1.11 1.70", "O -0.77 1.34 -0.63", "O -0.77 -1.33 -0.63", "O 1.54 0.00 -0.63", "O -1.64 0.11 -2.68", "O 0.91 1.37 -2.68", "O 0.73 -1.47 -2.68"]}, {"method": "HSE06", "charge": 1, "stable_for_fermi_levels_eV": [4.41, 4.74], "net_spin_μB": 1, "structure": "One C lies between the sites, with 3 O at 1.39 Å. One Ge lies on a 6-fold site of Al, with 6 O at 1.85 to 1.93 Å. A 6-fold site of Al is empty, 1.12 Å from the C and 2.48 Å from the Ge. Those two atoms are 3.60 Å apart. Its largest moments, in μB, are 0.66 on C.", "energy_eV": {"HSE06": -3461.231}, "of_which_Kumagai_Oba_correction_eV": 0.164, "nearest_atoms": ["C 0.00 0.00 1.57", "Ge 0.00 0.00 -2.03", "O 0.73 -1.16 1.35", "O -1.37 -0.05 1.35", "O 0.64 1.21 1.35", "O -0.78 1.33 -1.00", "O -0.76 -1.34 -1.00", "O 1.54 0.01 -1.00", "O 0.91 1.37 -3.04", "O -1.64 0.10 -3.04", "O 0.73 -1.47 -3.04", "O -0.93 1.41 3.51", "O -0.76 -1.51 3.51", "O 1.69 0.10 3.51"]}, {"method": "HSE06", "charge": 0, "stable_for_fermi_levels_eV": [4.74, 5.29], "net_spin_μB": 0, "structure": "One C lies between the sites, with 3 O at 1.48 Å and 1 Al at 2.09 Å. One Ge lies on a 6-fold site of Al, with 6 O at 1.85 to 1.93 Å. A 6-fold site of Al is empty, 1.43 Å from the C and 2.48 Å from the Ge. Those two atoms are 3.92 Å apart.", "energy_eV": {"HSE06": -3456.489}, "of_which_Kumagai_Oba_correction_eV": 0, "nearest_atoms": ["C 0.00 0.00 1.78", "Ge 0.00 0.00 -2.13", "O 0.64 1.25 1.31", "O -1.40 -0.07 1.31", "O 0.76 -1.18 1.31", "O -0.79 1.32 -1.10", "O -0.75 -1.34 -1.10", "O 1.54 0.02 -1.10", "O 0.91 1.37 -3.15", "O -1.64 0.10 -3.15", "O 0.73 -1.47 -3.15", "Al 0.00 0.00 3.87", "O -0.99 1.52 3.45", "O 1.81 0.10 3.45", "O -0.82 -1.62 3.45"], "next_state_found": {"method": "HSE06", "higher_by_eV": {"HSE06": 0.14}, "net_spin_μB": 0, "structure": "One C lies between the sites, with 3 O at 1.44 Å and 1 Ge at 2.07 Å. One Ge lies 0.32 Å from a 6-fold site of Al, with 6 O at 1.90 to 2.16 Å and 1 C at 2.07 Å. A 6-fold site of Al is empty, 1.47 Å from the C and 3.53 Å from the Ge. Those two atoms are 2.07 Å apart."}}, {"method": "HSE06", "charge": -1, "stable_for_fermi_levels_eV": null, "net_spin_μB": 1, "structure": "One C lies 0.97 Å from a 6-fold site of Al, with 3 O at 1.41 Å and 1 Ge at 1.91 Å. One Ge lies 0.94 Å from a 6-fold site of Al, with 3 O at 1.88 to 1.89 Å and 1 C at 1.91 Å. A 6-fold site of Al is empty, 1.67 Å from the C and 3.59 Å from the Ge. Those two atoms are 1.91 Å apart. Its largest moments, in μB, are 0.45 on Ge, 0.10 on O, 0.10 on O and 0.10 on O.", "energy_eV": {"HSE06": -3451.106}, "of_which_Kumagai_Oba_correction_eV": 0.123}, {"method": "HSE06", "charge": -2, "stable_for_fermi_levels_eV": [5.29, 6.07], "net_spin_μB": 0, "structure": "One O lies 0.86 Å from a 6-fold site of Al, with 1 C at 1.19 Å, 6 O at 2.23 to 2.73 Å, 1 Ge at 2.63 Å and 2 Al at 2.66 to 2.88 Å. One C lies on a 4-fold site of O, with 1 O at 1.19 Å, 1 Ge at 1.94 Å and 2 Al at 2.02 to 2.16 Å. One Ge lies on a 6-fold site of Al, with 5 O at 1.76 to 2.30 Å and 1 C at 1.94 Å.", "energy_eV": {"HSE06": -3445.914}, "of_which_Kumagai_Oba_correction_eV": 0.665, "nearest_atoms": ["O 0.10 -1.10 0.48", "C -0.42 -0.02 0.45", "Ge 0.32 1.12 -0.93", "O 1.13 -0.15 -1.84", "O 1.19 2.62 -1.59", "O -1.41 1.42 -1.68", "Al -2.15 -0.09 1.49", "O 1.79 1.30 0.61", "Al 0.28 1.37 1.95", "O -0.82 -3.13 0.58", "O 2.27 -1.61 0.60", "O -0.48 2.59 0.66"], "next_state_found": {"method": "HSE06", "higher_by_eV": {"HSE06": 0.32}, "net_spin_μB": 0, "structure": "One Ge lies on a 6-fold site of Al, with 5 O at 1.86 to 2.05 Å and 1 C at 1.91 Å. One C lies 0.31 Å from a 4-fold site of O, with 1 O at 1.24 Å, 1 Al at 1.91 Å and 1 Ge at 1.91 Å. A 6-fold site of Al is empty, 2.53 Å from the Ge and 1.97 Å from the C. Those two atoms are 1.91 Å apart. Of the host's other atoms, these have drawn apart: Al–O from 1.86 to 2.51 Å."}}, {"method": "HSE06", "charge": -3, "stable_for_fermi_levels_eV": [6.07, 6.59], "net_spin_μB": 1, "structure": "One O lies 0.96 Å from a 6-fold site of Al, with 1 C at 1.26 Å, 6 O at 2.27 to 2.79 Å, 4 Al at 2.60 to 2.91 Å and 1 Ge at 2.62 Å. One C lies on a 4-fold site of O, with 1 O at 1.26 Å, 1 Ge at 1.91 Å and 2 Al at 1.92 to 1.99 Å. One Ge lies on a 6-fold site of Al, with 4 O at 1.77 to 2.15 Å and 1 C at 1.91 Å. Its largest moments, in μB, are 0.46 on O and 0.31 on C.", "energy_eV": {"HSE06": -3439.844}, "of_which_Kumagai_Oba_correction_eV": 1.5, "nearest_atoms": ["O 0.11 -1.10 0.49", "C -0.43 0.04 0.46", "Ge 0.32 1.07 -0.95", "O 1.14 -0.16 -1.93", "Al -2.14 -0.10 1.32", "O 1.20 2.61 -1.69", "O -1.43 1.43 -1.79", "Al 0.25 1.33 1.81", "O 1.87 1.32 0.51", "O -0.82 -3.17 0.48", "O 2.33 -1.62 0.49", "O -0.49 2.64 0.56"], "next_state_found": {"method": "HSE06", "higher_by_eV": {"HSE06": 0.4}, "net_spin_μB": 1, "structure": "One O lies between the sites, with 1 C at 1.34 Å, 2 Al at 1.75 to 2.11 Å and 2 O at 2.22 to 2.23 Å. One Ge lies on a 6-fold site of Al, with 1 C at 1.86 Å and 5 O at 1.86 to 2.16 Å. One C lies on a 4-fold site of O, with 1 O at 1.34 Å, 1 Ge at 1.86 Å and 2 Al at 1.88 to 2.21 Å. A 6-fold site of Al is empty, 2.03 Å from the O, 2.46 Å from the Ge and 2.06 Å from the C. Its largest moments, in μB, are 0.65 on C and 0.17 on O."}}, {"method": "HSE06", "charge": -4, "stable_for_fermi_levels_eV": [6.59, 7.54], "net_spin_μB": 0, "structure": "One O lies between the sites, with 1 C at 1.43 Å, 3 Al at 1.81 to 2.19 Å and 1 O at 2.03 Å. One C lies on a 4-fold site of O, with 1 O at 1.43 Å, 1 Ge at 1.82 Å and 2 Al at 1.87 to 1.98 Å. One Ge lies on a 6-fold site of Al, with 5 O at 1.75 to 2.25 Å and 1 C at 1.82 Å. A 6-fold site of Al is empty, 4.24 Å from the O, 3.18 Å from the C and 3.08 Å from the Ge.", "energy_eV": {"HSE06": -3433.252}, "of_which_Kumagai_Oba_correction_eV": 2.423, "nearest_atoms": ["O -1.52 -0.74 0.81", "C -0.82 -0.18 -0.31", "Ge 0.04 1.19 0.51", "O 1.66 1.40 -0.12", "Al -0.06 -1.75 1.17", "Al -2.52 -0.28 -1.09", "Al -2.28 -0.36 2.49", "O -1.02 2.64 -0.16", "Al 0.13 -1.49 -1.44", "O 0.67 2.39 1.99", "O 4.08 -0.42 -0.11", "O -1.73 -2.10 2.31", "O 1.30 -1.83 -0.07", "O 3.04 -1.61 -2.47", "O 0.76 -0.24 -2.51", "O 0.66 -0.17 2.05", "O 3.08 1.07 -2.48", "O -1.55 1.28 2.10", "O -3.48 -1.71 -0.20", "Al 2.30 -0.26 -3.48", "Al -2.47 -3.04 0.77", "O -0.88 -3.01 -0.08", "Al 4.49 -1.55 -1.47"], "next_state_found": {"method": "HSE06", "higher_by_eV": {"HSE06": 0.07}, "net_spin_μB": 0, "structure": "One Ge lies on a 6-fold site of Al, with 5 O at 1.77 to 2.22 Å and 1 C at 1.88 Å. One C lies 0.37 Å from a 4-fold site of O, with 1 O at 1.46 Å, 1 Ge at 1.88 Å and 2 Al at 1.89 to 1.90 Å. One O lies between the sites, with 1 C at 1.46 Å, 3 Al at 1.82 to 2.28 Å and 2 O at 2.08 to 2.36 Å. A 6-fold site of Al is empty, 3.24 Å from the Ge, 4.95 Å from the C and 5.86 Å from the O."}}, {"method": "HSE06", "charge": -5, "stable_for_fermi_levels_eV": null, "net_spin_μB": 1, "structure": "One C lies 0.66 Å from a 4-fold site of O, with 1 O at 1.44 Å, 3 Al at 1.87 to 2.28 Å and 1 Ge at 1.93 Å. One Ge lies 0.99 Å from a 6-fold site of Al, with 3 O at 1.92 to 2.06 Å and 1 C at 1.93 Å. A 6-fold site of Al is empty, 3.79 Å from the C and 5.33 Å from the Ge. Those two atoms are 1.93 Å apart. Of the host's other atoms, these have drawn apart: O–Al from 1.97 to 2.70 Å. Its largest moments, in μB, are 0.43 on Ge, 0.12 on O and 0.11 on C.", "energy_eV": {"HSE06": -3425.398}, "of_which_Kumagai_Oba_correction_eV": 3.697}, {"method": "HSE06", "charge": -6, "stable_for_fermi_levels_eV": [7.54, 8.11], "net_spin_μB": 0, "structure": "One C lies 0.54 Å from a 4-fold site of O, with 1 O at 1.46 Å, 3 Al at 1.87 to 2.13 Å and 1 Ge at 2.01 Å. One Ge lies between the sites, with 3 O at 1.99 to 2.35 Å and 1 C at 2.01 Å. A 6-fold site of Al is empty, 3.00 Å from the C and 1.02 Å from the Ge. A 6-fold site of Al is empty, 3.68 Å from the C and 5.31 Å from the Ge. The two empty sites are 6.12 Å apart. Those two atoms are 2.01 Å apart. Of the host's other atoms, these have drawn apart: Al–O from 1.86 to 2.43 Å and O–Al from 1.97 to 2.74 Å.", "energy_eV": {"HSE06": -3418.162}, "of_which_Kumagai_Oba_correction_eV": 5.422, "nearest_atoms": ["C 0.38 -0.13 -0.81", "Ge 0.57 -1.16 0.90", "O -0.85 0.19 -1.54", "Al 0.85 -1.49 -2.00", "Al 0.89 1.46 0.15", "O -1.41 -1.27 1.00", "O 1.95 0.28 1.10", "O -2.43 4.33 -1.09", "O 0.20 2.59 -1.08", "O -2.88 1.31 -1.02", "O -0.07 -2.76 3.32", "O -0.10 -0.07 3.30", "O -3.20 2.73 -3.43", "O 2.27 -1.41 3.33", "Al 0.44 1.33 -2.36", "O -0.88 4.04 -3.45", "O -0.85 1.42 -3.57", "O 1.64 -3.24 0.97", "Al -1.97 0.04 -0.24", "Al 0.71 -1.42 4.31", "Al -1.67 2.72 -4.46", "Al -1.67 5.25 -2.45"], "next_state_found": {"method": "HSE06", "higher_by_eV": {"HSE06": 0.78}, "net_spin_μB": 0, "structure": "One C lies 0.72 Å from a 4-fold site of O, with 1 O at 1.38 Å, 2 Al at 1.83 to 1.88 Å and 1 Ge at 1.93 Å. One Ge lies between the sites, with 2 O at 1.83 to 2.30 Å and 1 C at 1.93 Å. A 6-fold site of Al is empty, 2.87 Å from the C and 1.15 Å from the Ge. A 6-fold site of Al is empty, 3.13 Å from the C and 2.45 Å from the Ge. The two empty sites are 3.22 Å apart. Those two atoms are 1.93 Å apart. Of the host's other atoms, these have drawn apart: O–Al from 1.97 to 2.65 Å, O–Al from 1.86 to 2.80 Å and O–Al from 1.97 to 2.56 Å."}}], "search": {"charges_tried": [-8, -7, -6, -5, -4, -3, -2, -1, 0, 1, 2, 3, 4, 5, 6], "r2SCAN_relaxations_in_the_small_cell": 949, "r2SCAN_relaxations_in_the_main_cell": 111, "HSE06_relaxations": 46}, "host_crystal": {"lattice": "relaxed in r²SCAN", "primitive_cell_Å": ["-4.7587 0.0000 0.0000", "2.3794 -4.1212 0.0000", "-2.3794 1.3737 4.3315"], "atoms_Å": ["Al -4.7587 0.0000 1.9243", "Al 0.0000 -2.7474 2.4072", "Al -2.3794 -1.3737 0.2415", "Al -2.3794 -1.3737 4.0901", "O -3.3008 0.0000 3.2487", "O -1.4579 -2.7474 1.0829", "O -3.1083 -2.8586 3.2487", "O -1.6504 0.1112 1.0829", "O -0.7289 -1.2626 3.2487", "O -4.0298 -1.4849 1.0829"], "static_permittivity_in_r2SCAN_xx_yy_zz": [9.3, 9.3, 11.3], "supercells": {"small": {"atoms": 80, "nearest_image_Å": 9.5}, "main": {"atoms": 190, "nearest_image_Å": 12.7, "matrix": [[-2, -3, -1], [0, 2, -1], [3, 0, -1]], "k_point": [0.23, -0.23, -0.25]}, "large": {"atoms": 380, "nearest_image_Å": 16.1}}}, "notes_on_the_results": {"notes_with_values_in_HSE06_unless_they_name_another_method": ["C_Al–Ge_Al(-2) has rearranged so that the C lies 0.12 Å from a site of O, so its binding and levels aren't those of a plain pair on nearest sites.", "C_Al–Ge_Al(-2) has more of the host's atoms off their sites than at +2, so its further carriers may be held by the rearranged host as much as by the defect.", "C_Al–Ge_Al(-3) has rearranged so that the C lies 0.03 Å from a site of O, so its binding and levels aren't those of a plain pair on nearest sites.", "C_Al–Ge_Al(-3) has more of the host's atoms off their sites than at +2, so its further carriers may be held by the rearranged host as much as by the defect.", "C_Al–Ge_Al(-4) is metastable: in r²SCAN the same atoms are 1.00 eV lower as another defect, which isn't counted and wasn't itself searched. There: One O lies 0.76 Å from a 6-fold site of Al, with 1 C at 1.42 Å, 2 Al at 1.76 to 1.86 Å and 1 O at 2.18 Å. One Al lies between the sites, with 6 O at 1.76 to 2.21 Å. One C lies on a 4-fold site of O, with 1 O at 1.42 Å, 1 Ge at 1.84 Å and 2 Al at 1.89 to 1.96 Å. One Ge lies on a 6-fold site of Al, with 5 O at 1.77 to 2.28 Å and 1 C at 1.84 Å. A 6-fold site of Al is empty, 3.37 Å from the O, 1.70 Å from the Al and 3.60 Å from the C. Of the host's other atoms, these have drawn apart: O–Al from 1.86 to 2.76 Å and Al–O from 1.97 to 2.75 Å.", "C_Al–Ge_Al(-4) is metastable: in HSE06 the same atoms are 1.04 eV lower as another defect, which isn't counted and wasn't itself searched. There: One O lies 0.77 Å from a 6-fold site of Al, with 1 C at 1.41 Å, 2 Al at 1.75 to 1.86 Å and 1 O at 2.19 Å. One Al lies between the sites, with 6 O at 1.75 to 2.20 Å. One C lies on a 4-fold site of O, with 1 O at 1.41 Å, 1 Ge at 1.84 Å and 2 Al at 1.89 to 1.96 Å. One Ge lies on a 6-fold site of Al, with 5 O at 1.77 to 2.28 Å and 1 C at 1.84 Å. A 6-fold site of Al is empty, 3.37 Å from the O, 1.70 Å from the Al and 3.61 Å from the C. Of the host's other atoms, these have drawn apart: O–Al from 1.86 to 2.79 Å and Al–O from 1.97 to 2.76 Å.", "C_Al–Ge_Al(-4) has rearranged so that the C lies 0.25 Å from a site of O, so its binding and levels aren't those of a plain pair on nearest sites.", "C_Al–Ge_Al(-4) has more of the host's atoms off their sites than at +2, so its further carriers may be held by the rearranged host as much as by the defect.", "C_Al–Ge_Al(-4) fits a point charge poorly, so its correction may be off by 0.2 eV, by a rough estimate.", "C_Al–Ge_Al(-6) has rearranged so that its parts' sites are 6.12 Å apart, against 2.65 Å for the nearest such sites, so its binding and levels aren't those of a plain pair on nearest sites. One on neighbouring sites was 0.78 eV higher.", "C_Al–Ge_Al(-6) has more electrons than such parts usually hold, near the conduction band, so some may be the host's own.", "C_Al–Ge_Al(-6) has a charge correction of 5.4 eV, so its energy is less sure.", "C_Al–Ge_Al(-6) fits a point charge poorly, so its correction may be off by 0.4 eV, by a rough estimate.", "C_Al–Ge_Al(-4) has a state in which atoms of the host have left their sites, which isn't counted, whether the host or a guest holds the further electrons. It would lie under the more positive charges for a Fermi level above 6.23 eV. The state that is given lies 0.36 eV above it.", "C_Al–Ge_Al(-3) has a state in which atoms of the host have left their sites, which isn't counted, whether the host or a guest holds the further electrons. It would lie under the more positive charges for a Fermi level above 5.52 eV. The state that is given lies 0.55 eV above it.", "C_Al(-2) has more of the host's atoms off their sites than at +1, so its further carriers may be held by the rearranged host as much as by the defect.", "C_Al(-3) has another spin within 0.1 eV, so its spin is undecided.", "C_Al(-3) has more of the host's atoms off their sites than at +1, so its further carriers may be held by the rearranged host as much as by the defect.", "C_Al(-5) has a state in which atoms of the host have left their sites, which isn't counted, whether the host or a guest holds the further electrons. It would lie under the more positive charges for a Fermi level above 6.60 eV.", "C_Al(-4) has a state in which atoms of the host have left their sites, which isn't counted, whether the host or a guest holds the further electrons. It would lie under the more positive charges for a Fermi level above 6.11 eV.", "Ge_Al(-3) has more electrons than such parts usually hold, near the conduction band, so some may be the host's own."]}, "run_times": ["search of many r²SCAN relaxations, four at a time, in the small cell, 19 runs (80 atoms): 355 to 1,639 s each on 16 vCPUs (AMD EPYC).", "r²SCAN relaxation, in the main cell, 113 runs: 32 to 256 s each on 8 vCPUs (AMD EPYC, Intel Xeon).", "HSE06 band edges, in the primitive cell (10 atoms): 9 s on 32 vCPUs (AMD EPYC).", "r²SCAN band edges, in the primitive cell, 2 runs (10 atoms): 8 to 29 s each on 32 vCPUs (AMD EPYC).", "HSE06 relaxation, in the main cell, 47 runs: 5 to 15 s each on one H100.", "r²SCAN relaxation, in the large cell: 32 s on 32 vCPUs (AMD EPYC).", "r²SCAN relaxation, in the large cell, 8 runs: 6 to 15 s each on one H100.", "PBE0 relaxation, in the main cell, 9 runs: 5 to 11 s each on one H100.", "PBE0 band edges, in the primitive cell (10 atoms): 10 s on 32 vCPUs (AMD EPYC)."]}